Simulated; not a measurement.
{"material": "amorphous SiO₂/largely crystalline HfO₂ with an oxide layer of 75% Mg and 25% Ba", "family": "dipole layers between amorphous silica and largely crystalline hafnia", "design": {"dopant": "Mg", "codopant": "Ba", "share": 25}, "added_cations_1e14_per_cm2": {"Ba": 1.81, "Mg": 5.44}, "method": "Learned potentials made this structure. NEP89 quenched the two films, and PET-MAD relaxed them, and then, with every mass set to 25 u, melted the middle of the stack at 5000 K, held it at 3200 K for 4.5 ps, cooled it to 1400 K in 9 ps and then to 100 K, and relaxed it. r²SCAN at 500 eV (PAW, Γ point, dipole correction) then relaxed it for up to 12 steps, towards 0.12 eV/Å. Atoms tagged 0 stayed where the potentials put them, and those tagged 2 moved as one body. The undoped stacks' and crystalline oxides' values were calculated beforehand in the DFT code, with the same PAW files. A threshold shift is the vacuum step of a blank, which is the same stack with a layer of HfO₂, less this stack's.", "check_against_measurements": "This method missed its check: for six elements, differences between mean shifts were 0.32 V off, where 0.25 was allowed and predicting no change gives 0.44. That supports a large change's direction, and not its size. The other quantities are unchecked. No measured shift was compared for Ba.", "limits": "There is no silicon channel, gate metal or fixed charge, and the layer was put at the interface by hand. The potentials have no explicit long-range electrostatics. PET-MAD's energies favour large dipoles more than r²SCAN's do, so it probably exaggerates differences between layers. The slab's free faces can set its gap. The melt's height is fixed by an assumed volume for each oxide, which the added thickness mostly repeats.", "note": "This is one small glass. Its step scatters from glass to glass by 0.6 to 1.2 V, depending on the layer, so only the mean of many is a prediction. A state's shares are as the DFT code divides it among the atoms, and another division would give other shares.", "zero_of_the_shifts": "The blank only adds HfO₂ to HfO₂, which should shift nothing, yet its vacuum step lies 0.26 ± 0.05 V from that of the stack with no layer, for an unknown cause. So the zero of these shifts is unsure by about that much, and those from the blank were mostly more negative than the measured ones.", "threshold_shift_of_all_cells_V": {"mean": -0.705, "standard_error": 0.079, "cells": 128, "mean_from_the_stack_with_no_layer": -0.441}, "r2SCAN": {"vacuum_step_hafnia_less_silica_eV": -0.604, "slab_gap_eV": 3.757, "highest_filled_state_shares": {"O": 0.94, "Si": 0.0, "Hf": 0.01, "Ba": 0.0, "Mg": 0.05}, "lowest_empty_state_shares": {"O": 0.55, "Si": 0.04, "Hf": 0.1, "Ba": 0.16, "Mg": 0.16}, "threshold_shift_V": -1.076, "largest_force_left_eV_per_angstrom": 0.091, "dopants": {"Ba": {"effective_coordination_number": 4.88, "oxygen_bond_angstrom": 2.765, "share_of_its_oxygens_on_Si": 0.6, "share_of_its_oxygens_on_Hf": 0.5}, "Mg": {"effective_coordination_number": 4.1, "oxygen_bond_angstrom": 2.004, "share_of_its_oxygens_on_Si": 0.27, "share_of_its_oxygens_on_Hf": 0.77}}, "Si_O_Si_bridges": 44, "oxygens_on_one_Si": 8, "O_O_bonds": 0}, "structure_from_the_learned_potentials": {"cell_angstrom": [10.5, 10.5, 29.0], "elements": "O O Si O O Si O Si Si O O O Si O O O O O O O O O O Si O O O O O Si Si O Si Si O O O O Si O O O O Si Si O Si Si Si O O Si Si O Si O O O Si O O O Si O Si O O Si O O O Si O O Hf O O O Hf O Hf O O O O O O Hf O O Hf O O O O O Hf O Hf O Hf O Hf O Hf Hf O Hf Hf Hf O Hf O O Hf O O Hf O Hf O Hf O O O O O O O O Hf Hf O Hf O O O O Hf O Hf O O O Ba Mg O O O Ba Mg Mg Mg O O Mg O O O Mg", "tags": "1011100100000111101111000110011001011110001000101000001011010010000110101212212112111221121111211222112222122221212121221122122111121112222112121111111111111111", "positions_angstrom": [[6.778, 6.736, 11.418], [4.267, 9.809, 9.036], [3.773, 0.578, 12.058], [9.798, 4.93, 13.895], [4.253, 1.832, 12.902], [1.011, 0.326, 6.989], [6.202, 9.382, 7.116], [6.312, 9.473, 12.693], [4.406, 6.244, 7.457], [1.91, 1.123, 5.887], [3.037, 5.492, 7.848], [6.726, 3.792, 5.428], [10.164, 8.204, 6.876], [1.111, 6.402, 10.217], [0.826, 4.397, 11.949], [3.241, 7.6, 12.5], [8.844, 3.844, 11.563], [7.624, 4.59, 7.846], [2.098, 9.044, 10.573], [5.084, 10.082, 11.852], [0.712, 8.38, 12.853], [3.087, 0.895, 10.608], [8.337, 10.475, 8.106], [10.288, 6.881, 9.417], [7.386, 8.302, 9.154], [1.822, 3.925, 9.561], [7.591, 9.129, 11.691], [5.408, 3.419, 7.709], [9.9, 5.67, 8.411], [2.117, 8.738, 12.192], [6.338, 6.584, 12.984], [10.489, 1.35, 7.694], [3.357, 1.663, 6.414], [1.7, 4.985, 10.755], [8.288, 2.269, 6.774], [10.339, 2.362, 13.322], [3.155, 5.234, 11.415], [2.584, 5.577, 14.09], [7.723, 7.83, 10.656], [9.252, 4.658, 5.924], [2.946, 2.609, 7.695], [0.332, 9.541, 6.263], [5.97, 8.097, 13.504], [2.288, 4.052, 8.023], [7.985, 3.82, 6.456], [8.599, 2.178, 9.41], [7.858, 2.835, 10.723], [4.647, 9.438, 7.495], [2.779, 10.15, 9.582], [0.233, 6.815, 6.241], [1.908, 10.267, 8.213], [6.268, 4.406, 8.699], [8.918, 1.454, 8.012], [4.84, 5.424, 6.092], [8.794, 5.761, 14.871], [10.433, 8.205, 8.49], [5.014, 5.697, 13.14], [6.612, 3.763, 10.137], [7.622, 9.087, 7.769], [9.207, 7.213, 10.59], [4.16, 0.255, 6.642], [5.475, 5.844, 8.666], [10.029, 3.787, 12.698], [4.175, 7.852, 7.248], [10.364, 5.351, 6.879], [8.543, 8.26, 6.716], [1.026, 4.237, 7.022], [3.45, 6.013, 12.796], [7.455, 6.025, 13.985], [4.233, 2.712, 5.498], [7.398, 1.701, 11.745], [5.255, 3.833, 6.113], [8.049, 4.45, 19.4], [6.653, 0.819, 23.512], [6.968, 2.424, 19.405], [6.656, 4.318, 23.522], [1.401, 0.817, 23.513], [4.458, 0.316, 16.003], [2.697, 9.559, 23.143], [8.112, 7.586, 18.808], [6.916, 6.134, 19.525], [9.423, 2.566, 21.753], [5.458, 0.978, 19.862], [0.007, 6.064, 17.845], [8.328, 4.981, 16.232], [9.094, 7.818, 23.565], [6.701, 6.065, 21.56], [4.219, 4.36, 18.299], [5.505, 4.28, 19.914], [6.698, 9.568, 21.555], [1.514, 6.141, 19.389], [0.327, 0.802, 19.92], [2.044, 7.796, 15.601], [4.661, 4.488, 16.205], [6.702, 2.575, 21.558], [5.617, 2.609, 17.833], [9.576, 4.21, 18.109], [1.449, 6.063, 21.56], [2.7, 2.562, 23.146], [6.653, 7.82, 23.514], [6.071, 9.431, 15.977], [7.996, 0.745, 19.298], [7.949, 9.565, 23.139], [4.169, 9.561, 21.753], [0.035, 0.816, 22.039], [7.95, 2.564, 23.143], [7.971, 8.991, 16.383], [7.95, 6.065, 23.145], [2.698, 6.06, 23.148], [0.035, 7.815, 22.039], [3.843, 7.812, 23.57], [4.255, 0.805, 18.199], [3.848, 4.311, 23.572], [0.264, 2.578, 17.899], [5.284, 7.813, 22.042], [0.316, 7.815, 19.898], [4.172, 6.063, 21.76], [6.627, 3.702, 16.347], [1.401, 7.812, 23.515], [0.038, 4.316, 22.043], [2.772, 0.783, 19.592], [1.514, 9.526, 19.421], [9.094, 0.813, 23.564], [9.421, 9.567, 21.747], [2.681, 4.348, 19.615], [3.842, 0.807, 23.566], [1.452, 2.572, 21.559], [6.568, 2.782, 14.759], [0.212, 4.325, 19.856], [3.103, 2.56, 17.803], [4.34, 7.809, 18.355], [5.289, 4.315, 22.047], [2.8, 7.792, 19.676], [1.653, 2.521, 19.419], [3.048, 9.523, 17.889], [4.174, 2.565, 21.759], [1.448, 9.563, 21.556], [9.097, 4.314, 23.566], [5.283, 0.813, 22.04], [5.608, 7.815, 19.942], [9.445, 7.949, 17.376], [1.405, 4.315, 23.521], [4.732, 7.962, 16.161], [9.422, 6.065, 21.756], [3.115, 2.814, 14.978], [3.425, 6.356, 15.82], [0.018, 9.565, 17.86], [6.725, 10.425, 13.937], [3.064, 6.109, 17.813], [9.516, 0.091, 13.104], [6.197, 1.785, 13.229], [6.909, 9.608, 19.574], [0.898, 7.026, 14.337], [2.666, 10.158, 12.885], [5.7, 9.607, 17.968], [3.084, 9.294, 15.935], [8.118, 2.771, 17.556], [9.628, 7.066, 15.335], [5.619, 6.053, 18.048], [9.643, 0.893, 18.324]]}, "structure_after_r2SCAN": {"cell_angstrom": [10.5, 10.5, 29.0], "elements": "O O Si O O Si O Si Si O O O Si O O O O O O O O O O Si O O O O O Si Si O Si Si O O O O Si O O O O Si Si O Si Si Si O O Si Si O Si O O O Si O O O Si O Si O O Si O O O Si O O Hf O O O Hf O Hf O O O O O O Hf O O Hf O O O O O Hf O Hf O Hf O Hf O Hf Hf O Hf Hf Hf O Hf O O Hf O O Hf O Hf O Hf O O O O O O O O Hf Hf O Hf O O O O Hf O Hf O O O Ba Mg O O O Ba Mg Mg Mg O O Mg O O O Mg", "tags": "1011100100000111101111000110011001011110001000101000001011010010000110101212212112111221121111211222112222122221212121221122122111121112222112121111111111111111", "positions_angstrom": [[6.724, 6.896, 11.345], [4.267, 9.809, 9.036], [3.762, 0.734, 11.986], [9.764, 5.137, 13.746], [4.164, 2.025, 12.807], [1.011, 0.326, 6.989], [6.202, 9.382, 7.116], [6.388, 9.749, 12.517], [4.406, 6.244, 7.457], [1.91, 1.123, 5.887], [3.037, 5.492, 7.848], [6.726, 3.792, 5.428], [10.164, 8.204, 6.876], [1.084, 6.377, 10.241], [0.854, 4.29, 11.946], [3.156, 7.732, 12.328], [8.85, 3.769, 11.581], [7.624, 4.59, 7.846], [2.031, 9.167, 10.527], [5.094, 10.285, 11.734], [0.628, 8.597, 12.764], [3.062, 1.001, 10.534], [8.337, 10.475, 8.106], [10.288, 6.881, 9.417], [7.386, 8.302, 9.154], [1.799, 3.904, 9.544], [7.683, 9.276, 11.613], [5.408, 3.419, 7.709], [9.9, 5.67, 8.411], [2.048, 8.907, 12.133], [6.261, 6.843, 12.897], [10.489, 1.35, 7.694], [3.357, 1.663, 6.414], [1.676, 4.948, 10.747], [8.288, 2.269, 6.774], [10.334, 2.501, 13.554], [3.155, 5.263, 11.328], [2.448, 5.743, 13.888], [7.769, 7.926, 10.654], [9.252, 4.658, 5.924], [2.946, 2.609, 7.695], [0.332, 9.541, 6.263], [5.984, 8.388, 13.361], [2.288, 4.052, 8.023], [7.985, 3.82, 6.456], [8.599, 2.178, 9.41], [7.84, 2.814, 10.711], [4.647, 9.438, 7.495], [2.785, 10.216, 9.56], [0.233, 6.815, 6.241], [1.908, 10.267, 8.213], [6.268, 4.406, 8.699], [8.918, 1.454, 8.012], [4.84, 5.424, 6.092], [8.767, 6.037, 14.67], [10.433, 8.205, 8.49], [4.93, 5.983, 13.088], [6.628, 3.802, 10.138], [7.622, 9.087, 7.769], [9.212, 7.223, 10.592], [4.16, 0.255, 6.642], [5.475, 5.844, 8.666], [10.002, 3.822, 12.731], [4.175, 7.852, 7.248], [10.364, 5.351, 6.879], [8.543, 8.26, 6.716], [1.026, 4.237, 7.022], [3.379, 6.166, 12.64], [7.384, 6.258, 13.864], [4.233, 2.712, 5.498], [7.26, 1.686, 11.65], [5.255, 3.833, 6.113], [7.962, 4.708, 18.96], [6.538, 1.118, 23.032], [6.91, 2.666, 18.978], [6.541, 4.617, 23.042], [1.286, 1.116, 23.033], [4.516, 0.576, 15.609], [2.582, 9.858, 22.664], [8.003, 7.918, 18.442], [6.812, 6.379, 19.056], [9.308, 2.866, 21.273], [5.353, 1.321, 19.412], [-0.004, 6.312, 17.406], [8.283, 5.309, 16.039], [8.979, 8.118, 23.085], [6.586, 6.364, 21.081], [4.15, 4.612, 17.85], [5.412, 4.596, 19.451], [6.582, 9.868, 21.075], [1.468, 6.412, 18.927], [0.234, 1.125, 19.434], [2.067, 8.055, 15.282], [4.568, 4.696, 15.755], [6.587, 2.874, 21.079], [5.577, 2.878, 17.388], [9.51, 4.47, 17.693], [1.334, 6.362, 21.081], [2.584, 2.862, 22.666], [6.538, 8.119, 23.034], [6.088, 9.669, 15.66], [7.923, 0.988, 18.887], [7.834, 9.864, 22.659], [4.054, 9.86, 21.273], [-0.08, 1.116, 21.559], [7.835, 2.864, 22.663], [8.044, 9.36, 16.047], [7.835, 6.364, 22.666], [2.583, 6.359, 22.668], [-0.08, 8.114, 21.56], [3.728, 8.112, 23.091], [4.217, 1.089, 17.746], [3.732, 4.61, 23.093], [0.246, 2.889, 17.39], [5.169, 8.112, 21.563], [0.159, 8.146, 19.272], [4.057, 6.362, 21.28], [6.572, 4.028, 15.973], [1.286, 8.111, 23.036], [-0.077, 4.615, 21.563], [2.701, 1.073, 19.134], [1.455, 9.869, 18.927], [8.979, 1.112, 23.084], [9.306, 9.866, 21.267], [2.601, 4.621, 19.159], [3.727, 1.106, 23.086], [1.337, 2.872, 21.079], [6.839, 3.19, 14.372], [0.131, 4.596, 19.407], [3.036, 2.828, 17.351], [4.242, 8.105, 17.919], [5.174, 4.614, 21.567], [2.676, 8.105, 19.221], [1.579, 2.8, 18.956], [3.005, 9.827, 17.425], [4.059, 2.864, 21.279], [1.333, 9.863, 21.077], [8.982, 4.613, 23.086], [5.168, 1.112, 21.561], [5.491, 8.03, 19.481], [9.491, 8.235, 17.167], [1.29, 4.614, 23.041], [4.717, 8.22, 15.79], [9.307, 6.365, 21.277], [2.654, 3.104, 14.673], [3.464, 6.604, 15.464], [0.015, 9.958, 17.335], [6.756, 10.682, 13.79], [3.021, 6.374, 17.413], [9.48, 0.08, 13.739], [6.105, 2.02, 13.139], [6.957, 9.777, 19.129], [0.858, 7.191, 14.164], [2.704, 10.275, 12.854], [5.655, 9.862, 17.622], [3.124, 9.571, 15.442], [8.102, 2.983, 17.154], [9.581, 7.368, 15.069], [5.588, 6.289, 17.527], [9.529, 1.24, 17.842]]}, "run_times": ["melt and quench of 2 cells with the learned potential PET-MAD, 64 runs (160 atoms): 1,922 to 4,741 s each on 4 vCPUs (AMD EPYC, Intel Xeon).", "r²SCAN relaxation, 128 runs (160 atoms): 96 to 1,049 s each on 16 vCPUs (AMD EPYC, Intel Xeon).", "HSE06 single point, 4 runs (160 atoms): 416 to 700 s each on 16 vCPUs (AMD EPYC, Intel Xeon)."]}